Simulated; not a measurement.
{"formula": "BeS", "space_group": "F-43m", "property": "the cohesive energy", "method": {"name": "diffusion Monte Carlo on cohesion, starting from the crystal as relaxed in r²SCAN", "program": "QMCPACK 4.4.0; Quantum ESPRESSO 7.5", "as_run": ["QMCPACK calculated the energy by diffusion Monte Carlo, with the nodes of LDA's orbitals, for the structure that r²SCAN relaxed, and moved no atom."], "by_quantity": ["cohesive energy: diffusion Monte Carlo"], "in_general": "Fixed-node diffusion Monte Carlo on LDA's orbitals with ccECP pseudopotentials, extrapolated from two supercells and two time steps, without vibrations or spin–orbit coupling. In our tests this set-up missed twelve simple crystals' measurements without zero-point energy (Goldzak et al., 2022) by 0.05 eV per atom on average and 0.12 at most. r²SCAN's average was 0.06. This set-up missed some compounds of Ti or later groups' metals by up to 0.8. Quantum ESPRESSO gives the crystal's orbitals and size corrections, and QMCPACK its energy. The free atoms are QMCPACK's on PySCF's orbitals, or PySCF's alone for H, Li, Be, Na and Mg. Our own scripts extrapolate the energies.", "caveats": ["The error is that of the walks' statistics and of the extrapolation from two supercells to an endless crystal, with an allowance for the fixed nodes and the pseudopotentials. That allowance, 0.06 eV per atom, mostly cancels between two forms of one formula. But a run scatters by about 0.02, or about its statistical error where that is larger, and such scatter doesn't cancel."]}, "notes": ["QMCPACK calculated the energy by diffusion Monte Carlo, with the nodes of LDA's orbitals, for the structure that r²SCAN relaxed, and moved no atom.", "The error is that of the walks' statistics and of the extrapolation from two supercells to an endless crystal, with an allowance for the fixed nodes and the pseudopotentials. That allowance, 0.06 eV per atom, mostly cancels between two forms of one formula. But a run scatters by about 0.02, or about its statistical error where that is larger, and such scatter doesn't cancel. The statistical error is a chosen aim, which longer walks would lower."], "caution": "Some of these results are doubtful; see the notes after them.", "structure": {"cell": {"a": 4.869}, "sites": [["Be", "4a", 0, 0, 0], ["S", "4c", 0.25, 0.25, 0.25]], "relaxed_in": "r²SCAN", "starting_structure": "a measured one from the Crystallography Open Database"}, "values": {"cohesive_energy_by_diffusion_Monte_Carlo_in_eV_per_atom": 4.4, "correction_by_diffusion_Monte_Carlo_to_the_cohesive_energy_in_eV_per_atom": -0.2}, "notes_on_the_results": {"notes": ["Cohesive energy by diffusion Monte Carlo: 4.40 ± 0.07 eV per atom, from free atoms with the same pseudopotentials, without zero-point motion.", "r²SCAN itself gives 4.60 eV per atom, so the correction by diffusion Monte Carlo is −0.20 ± 0.07.", "The walks were in supercells of 16 and 60 atoms at a time step of 0.025 Ha⁻¹, and in the smaller at 0.05 too. Their cohesive energies were first corrected in LDA, by +0.031 and −0.020 eV per atom for their k-points, and by −0.398 and −0.106 for their size, after Kwee, Zhang and Krakauer (2008). The extrapolation to an endless crystal then changes the larger's by +0.000, and that to no time step by −0.007. The walks' statistics alone give an error of 0.012. In our tests this set-up bound three of four binary compounds of Be too weakly, by about 0.1 eV per atom, so the cohesive energy of BeS may be too low by about that much."], "on_the_method": {"caveats": ["The walks' statistics alone give an error of 0.012. In our tests this set-up bound three of four binary compounds of Be too weakly, by about 0.1 eV per atom, so the cohesive energy of BeS may be too low by about that much."], "uncertainty_of_the_calculation": {"cohesive energy": "0.07 eV per atom"}}}, "run_times": {"this_calculation": ["Quantum ESPRESSO, LDA ground states without and with the KZK finite-size correction (2 atoms, 8×8×8 k-mesh, 110 Ry cutoff): 6 s on 16 vCPUs (AMD EPYC)."]}}